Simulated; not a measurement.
{"formula": "Fe5Co4Ge", "space_group": "C2/m", "property": "magnetocrystalline anisotropy and orbital moments", "method": {"name": "r²SCAN with spin–orbit coupling, in the projected form, by second variation, summed by tetrahedra, without the spins' canting", "program": "dft", "known_error": "On 20 ferromagnetic metals in our tests, given their measured structures and orders, it had the measured easy direction for 16 and the anisotropy constant within a factor of two for 10, but another order can reverse its sign. r²SCAN has no unique form for spins that can tilt. On 60 random magnets with small cells, in the DFT code but with smearing, older PAW data and coarser k-meshes, the spin–orbit part in its multicollinear form, which we trust less, differed from the projected form's by a median of 21%, and had the other sign for 6."}, "notes": ["The anisotropy field is 2K/M, the magnetic hardness is √(K/μ₀M²), and the bound on the energy product is for a coercivity as large as that field.", "The anisotropy is for 0 K, and includes the dipolar energy. We haven't tested the orbital moments against measurements.", "An element's sites are numbered as they come in the structure.", "The remaining notes are on the crystal's structure and ground state.", "r²SCAN puts the magnetic metals Cr, Fe and Co too low in energy beside many of their compounds, so one that has been made can seem unstable, most of all where that element is among its competing phases.", "r²SCAN can give a metal moments that are too large, or that the real one lacks, and can choose the wrong order."], "caution": "Some of these results are doubtful; see the notes after them.", "values": {"anisotropy_constant_MJ_per_m3": 0.06, "anisotropy_energy_meV_per_magnetic_atom": 0.0048, "easy_axis": "[0.16 0 1]", "hard_axis": "[1 0 −0.28]", "direction_is_clear_of_the_k_point_error": true, "anisotropy_field_T": 0.072, "magnetic_hardness_parameter": 0.13, "bound_on_the_energy_product_kJ_per_m3": 116, "spin_magnetisation_T": 2.08, "orbital_moments_μB": {"spins along [0.16 0 1]": {"Fe1": 0.048, "Fe2": 0.048, "Fe3": 0.05, "Co1": 0.061, "Co2": 0.054}, "spins along b": {"Fe1": 0.046, "Fe2": 0.049, "Fe3": 0.05, "Co1": 0.06, "Co2": 0.064}}}, "structure": {"cell": {"a": 12.084, "b": 4.011, "c": 4.954, "beta": 105.95}, "sites": [["Fe", "2a", 0, 0, 0], ["Fe", "4i", 0.1989, 0, 0.301], ["Fe", "4i", 0.3996, 0, 0.1043], ["Co", "4i", 0.2033, 0, 0.8045], ["Co", "4i", 0.3976, 0, 0.6031], ["Ge", "2c", 0, 0, 0.5]], "relaxed_in": "r²SCAN", "starting_structure": "a calculated one from the Alexandria database"}, "ground_state": {"method": "r²SCAN", "program": "dft", "energy_above_hull_meV_per_atom": 13, "magnetic_order": "ferromagnetic"}, "notes_on_the_results": {"notes": ["Spin–orbit coupling is added to the collinear state by second variation. In r²SCAN the spin moments within atomic spheres are Fe1 2.51, Fe2 3.05, Fe3 3.01, Co1 1.82, Co2 1.72, Ge −0.04 μB. The magnetic atoms are taken to be those of Fe1, Fe2, Fe3, Co1 and Co2.", "The easiest direction is [0.16 0 1]. Spins along b cost 0.0048 meV per magnetic atom more, and along [1 0 −0.28], the hardest, 0.0097. The barrier between the first two is K = 0.060 MJ/m³, to within about 0.007 from the k-points and how they are summed.", "In meV per magnetic atom, the energy along b less that along [0.16 0 1] is made of +0.0104 from spin–orbit coupling in second variation with smearing, +0.0004 from removing the smearing and −0.0060 from the dipolar fields between the atoms (without a sample's shape). Half the change in each element's spin–orbit energy is Fe +0.0288, Co −0.0215, Ge +0.0029. That splits what two elements cause together equally between them, and would add up to the first part if second order were exact.", "Orbital moments are means over a site's atoms, projected on orthogonalised (Löwdin) atomic orbitals, in second variation, and positive where parallel to the atom's spin.", "The elements' parts nearly cancel, so second variation may be far off a self-consistent result.", "The dipolar part is summed over the spin density of the run without spin–orbit coupling. It leaves out each atom's field on itself, taking an atom to be all the points that lie nearest to it.", "In its projected form, r²SCAN sees the spin density only along the direction that is being tested, so a tilt of the spins away from that direction has no exchange field. Symmetry lets the spins cant when they lie along some of these directions. The projected form leaves out the energy of that canting, which can exceed the whole anisotropy, and reverse its sign.", "The finest k-mesh has 2,880 points. The directions' energies are summed on it by tetrahedra, which have no smearing but converge more slowly with the k-mesh. The density, the spin and orbital moments and the elements' shares have a Gaussian smearing of 0.1 eV. The PAW data and the cutoff, of 561 eV, are the defaults of the DFT code."]}, "run_times": {"this_property": ["r²SCAN single point (10 atoms, 360 k-points, spin-polarised): 32 s on 8 vCPUs (Intel Xeon).", "NumPy and SciPy, dipolar sum over the spin density: 5 s on 8 vCPUs (Intel Xeon).", "r²SCAN single point with force-theorem magnetic anisotropy, continued from the converged state (10 atoms, 360 k-points, 2,880-point k-mesh for the non-self-consistent bands, spin-polarised): 6.9 min on 8 vCPUs (Intel Xeon).", "Together these used 60 vCPU-minutes."]}}